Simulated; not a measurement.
{"what": "Modifying a surface, as before an etch: added Br, on bare Al(100)", "coverage": "8 Br atoms in the cell, which is 6.3 per nm², or 1/2 for each (1×1) cell of the unreconstructed face", "series": "The coverage changes, through 1, 4, 8, 12, 16 and 24 in the cell.", "method": "Plane-wave PAW DFT in our DFT code, with a smooth cutoff centred on 570 eV, a Γ-centred 3×3 mesh, a dipole correction, and Gaussian smearing of 0.2 eV, extrapolated to zero. Slabs and gases were relaxed in r²SCAN+rVV10. RPBE and rev-vdW-DF2 are single points on the r²SCAN+rVV10 structures and lattice, and of those only rev-vdW-DF2 has dispersion. The cell keeps the untreated lattice, so a modified layer can be strained. Energies have no zero-point, thermal or spin–orbit terms, and none is a barrier. Each slab's energy had a search for lower electronic states, spin-polarised ones included. Each gas is the lowest of a few shapes, in each functional's own lowest spin, which needn't be the measured ground state.", "starting_surface": "Al₈₀, over 127.3 Å². The slab was cut from the bulk crystal, with 5 atomic layers. The lowest 2 are held at the bulk's places.", "search": "Basin hopping with short anneals, on the learned potentials PET-MAD-XS and PET-MAD-S (1.6), which have no spin, tried 17,893 structures, with the added atoms on the surface, in its bonds and beneath it. From the lowest, 200 more were tried on another learned potential. In at least one round the lowest there didn't count, as part of its layer had come off or stood too high. The lowest structures at a lower coverage (repeated at other sites) and with other added elements were also tried here, first on a learned potential. The structure shown was missed by this coverage's own search, and made from the lowest with another element in the added one's place. The surface's own atoms could move, but none was added or lost. A structure didn't count if a molecule had come off, if two like added atoms had bonded, if one lay among the held atoms, or if it stood over 6 Å above the starting top. DFT calculated 22 of them and relaxed 17, with PET-MAD-S choosing the optimiser's steps. DFT ranked them without spin, apart from the few that had a search for lower states. The lowest in this cell needn't be the real surface's form, nor one that it can reach.", "known_errors": "This kind's check against measurements passed for structures, and missed for energies and levels. In r²SCAN+rVV10, 25 bond lengths of adatoms on metals, Si and Ge were off by a mean 1.3% (0.03 Å), and the commonest site was right in all 30 layers, though for I on Ni(100) the lowest structure was a rebuilt one, and not the measured overlayer. It overbound H, O, Cl and I on metals by a mean 12% of the bond to the free atom (0.41 eV in 14 cases, against a mark of 8%), and by 28% in the four with a halogen. On those 14, rev-vdW-DF2 erred by 12% and RPBE by 5%. They take the lowest calculated coverage, which can be below the measured one. In r²SCAN+rVV10, eight changes of a work function, ionisation energy or electron affinity were off by a mean 38% (0.51 eV, against a mark of 25%), and 11 of 12 measured signs were right. The largest error was 87% (2.6 eV), for O on diamond, where the search found a rebuilt layer that the real surface needn't have. Against nine measured enthalpies of reactions among main-group gases, the bare electronic energies were off by a mean 2% (0.16 eV) in r²SCAN+rVV10, 8% in RPBE, 5% in rev-vdW-DF2 and 2% in HSE06. Against four of tungsten's fluorides, which also lack spin–orbit coupling, r²SCAN+rVV10 overbound by a mean 7% (0.9 eV). Removal energies haven't been checked against measurements, and aren't etch rates. They can jump by several eV between coverages, with how well the hole heals. Of about 1,600 whose remaining atoms another calculation also reached, a fifth were over 10% lower with the rest in its lowest known form. RPBE's removal energies can be far below the others'. In one test each on Si, TiN and HfO₂, relaxing the slabs in RPBE at its own volume raised them by 1, 5 and 19% (up to 0.65 eV), which closed under a fifth of that difference. A second search, twice as hard and from another seed, ended over 0.05 eV a cell above or below the first in 3 of 78 plain overlayers, and in 33 of 76 rebuilt layers. Those 33 differed by a median 3% of the mean reaction energy (0.04 eV), and four by over 10%. On the same structures and one k-point, VASP differed from our DFT code by a mean 0.7% in both 173 reaction energies (0.01 eV) and 100 removal energies (0.03 eV). Lower structures can still have been missed. A rebuilt layer's shift of levels depends on the structure that its search ended in, which all the methods share. In 76 such layers a second search moved it by a mean 22% (0.24 eV) in r²SCAN+rVV10, and by up to 2 eV, with a change of sign. It moved 78 plain overlayers' shifts by a mean 4%, and seven of those by 0.05 to 0.5 eV.", "lowest_structure_in_r²SCAN+rVV10": "Back bonds broken in the cell: 34. Added atoms that lie beneath a neighbour: 0. Atoms other than H, N, O, S and halogens that lie over 1.2 Å from the starting places that they best match: 8 Al (up to 2.5 Å; 4 lifted by over 1.5 Å, and at most 1.5). With so many moved, another matching of the atoms could give far fewer broken and new bonds. New bonds among the surface's own atoms: 16 Al–Al.", "reaction_energies_eV (negative is downhill)": [{"reaction": "1/2 Br₂(g) → Br(surface)", "mean_from_the_starting_surface": {"r²SCAN+rVV10": -2.03, "RPBE": -1.57, "rev-vdW-DF2": -1.9}, "methods_on_its_sign": "they agree", "mean_from_4_to_8_in_the_cell": {"r²SCAN+rVV10": -2.02, "RPBE": -1.52, "rev-vdW-DF2": -1.95}}, {"reaction": "Br(g) → Br(surface)", "mean_from_the_starting_surface": {"r²SCAN+rVV10": -3.2, "RPBE": -2.68, "rev-vdW-DF2": -3.14}, "methods_on_its_sign": "they agree"}, {"reaction": "HBr(g) → Br(surface) + 1/2 H₂(g)", "mean_from_the_starting_surface": {"r²SCAN+rVV10": -1.51, "RPBE": -1.09, "rev-vdW-DF2": -1.46}, "methods_on_its_sign": "they agree"}], "taking_off_an_atom": {"about": "The energy to take one atom of the surface into the gas, alone or with ligands from within 5 Å. PET-MAD-S ranked up to 12 unlike atoms that have enough within that reach, mostly with only their own and the nearest others, and DFT relaxed what the easiest of those left behind. That had no further search, so each value is an upper bound on its reaction's energy in this cell. A lone atom was taken from a modified site. Bonds and moves are net changes, since a like atom can drop into the hole. Only these products were tried.", "from_this_surface": [{"leaves_as": "AlBr(g)", "its_unpaired_electrons_in_r²SCAN+rVV10": 0, "energy_eV": {"r²SCAN+rVV10": 2.56, "RPBE": 1.54, "rev-vdW-DF2": 2.0}, "methods_on_the_sign": "they agree", "bonds_cut": {"Al–Al": 5}, "its_ligands": "It had 1 of its 1 ligand already.", "atoms_tried": 4, "largest_move_of_the_rest_Å": 0.53}, {"leaves_as": "AlBr₃(g)", "its_unpaired_electrons_in_r²SCAN+rVV10": 0, "energy_eV": {"r²SCAN+rVV10": 1.79, "RPBE": 0.67, "rev-vdW-DF2": 1.73}, "methods_on_the_sign": "they agree", "bonds_cut": {"Al–Al": 5, "Al–Br": 3}, "net_bonds_gained_by_the_rest": {"Al–Al": 6, "Al–Br": -1}, "its_ligands": "It had 1 of its 3 ligands, and took 2 from other atoms.", "atoms_tried": 4, "largest_move_of_the_rest_Å": 2.45, "with_the_rest_in_its_lowest_known_form": {"about": "Another calculation reached a lower structure of the remaining atoms, by taking AlBr₃ off the surface with added Br (8 in the cell), in another structure of that surface. Getting there from this one may take several hops, which weren't calculated.", "energy_eV": {"r²SCAN+rVV10": 1.48, "RPBE": 0.39, "rev-vdW-DF2": 1.49}}}], "from_the_starting_surface": [{"leaves_as": "Al(g)", "its_unpaired_electrons_in_r²SCAN+rVV10": 1, "energy_eV": {"r²SCAN+rVV10": 4.15, "RPBE": 3.53, "rev-vdW-DF2": 3.69}, "methods_on_the_sign": "they agree", "bonds_cut": {"Al–Al": 8}, "atoms_tried": 1, "largest_move_of_the_rest_Å": 0.09}]}, "the_modified_layer": {"about": "All in r²SCAN+rVV10, as means over each group. For the surface's own atoms, two numbers are the values before and after the modification. Bonds are judged by distance. A back bond joins two of the starting surface's atoms, other than H and terminal groups, and counts as broken once it's 25% longer or another atom has gone into it. ICOHP (more negative for a stronger covalent bond, and not a bond energy) and the bond order ICOBI come from our DFT code's own, still provisional projection, and compare only between bonds of the same elements. Bader's charges are left out where their basins are in doubt. Löwdin's depend on the projection, and show only trends.", "added_atoms": [{"atoms": "4 Br, bonded to 2 Al", "height_over_those_Å": 1.52, "Bader_charge_e": -0.82, "Löwdin_charge_e": -0.09, "Br–Al": {"length_Å": 2.552, "range_Å": [2.49, 2.61], "ICOHP_eV": -3.58, "ICOBI": 0.51}}, {"atoms": "4 Br, bonded to 1 Al", "height_over_those_Å": 2.17, "Bader_charge_e": -0.77, "Löwdin_charge_e": -0.18, "Br–Al": {"length_Å": 2.261, "ICOHP_eV": -6.83, "ICOBI": 0.98}}], "lowest_and_highest_added_atom_over_the_starting_top_Å": [1.56, 3.71], "mean_distance_to_the_nearest_like_added_atom_Å": {"Br": 3.87}, "the_surface's_atoms": [{"atoms": "8 Al, bonded to 1 Br of the added atoms", "rise_Å": 0.04, "Bader_charge_e": [0.0, 0.44], "change_of_Löwdin_charge_e": 0.13, "back_bonds_an_atom": {"before": 8.0, "kept": 5.5, "broken": 2.5, "new": {"Al": 2.5}}, "kept_back_bonds": {"to": "Al", "length_Å": [2.841, 2.947], "ICOHP_eV": [-2.02, -1.67], "ICOBI": [0.314, 0.254]}}, {"atoms": "4 lifted Al, bonded to 1 Br of the added atoms", "rise_Å": 1.54, "Bader_charge_e": [0.0, null], "change_of_Löwdin_charge_e": 0.2, "back_bonds_an_atom": {"before": 8.0, "kept": 3.0, "broken": 5.0, "new": {"Al": 2.0}}, "kept_back_bonds": {"to": "Al", "length_Å": [2.82, 2.707], "ICOHP_eV": [-2.58, -2.7], "ICOBI": [0.39, 0.425]}}], "broken_back_bonds_in_the_cell": 34}, "levels_eV": {"work_function_before_and_after": {"r²SCAN+rVV10": [4.42, 5.59], "RPBE": [4.24, 5.38], "rev-vdW-DF2": [4.44, 5.59]}, "its_change": {"r²SCAN+rVV10": 1.17, "RPBE": 1.14, "rev-vdW-DF2": 1.15}}, "other_structures": {"others_that_r²SCAN+rVV10_relaxed_to_within_0.01_to_0.2_eV_a_cell": 1, "some_with_other_sites_or_bonds (which needn't be the next lowest)": [{"r²SCAN+rVV10_energy_above_this_one_eV_a_cell": 0.17, "added_atoms": "5 Br bonded to 2 Al; 3 Br bonded to 1 Al. Broken bonds of the surface's own: 21. New ones: 8."}, {"r²SCAN+rVV10_energy_above_this_one_eV_a_cell": 0.17, "added_atoms": "4 Br bonded to 1 Al; 4 Br bonded to 2 Al. Broken bonds of the surface's own: 22. New ones: 10."}, {"r²SCAN+rVV10_energy_above_this_one_eV_a_cell": 1.56, "added_atoms": "8 Br bonded to 2 Al. Broken bonds of the surface's own: 0."}]}, "structure": {"about": "Relaxed in r²SCAN+rVV10, in Cartesian Å, and without its 48 deepest atoms.", "cell": [[11.281, 0.0, 0.0], [0.0, 11.281, 0.0], [0.0, 0.0, 27.0]], "added": ["Br 2.24 0.11 13.77", "Br 7.88 5.75 13.77", "Br 0.58 5.53 13.77", "Br 6.22 11.17 13.77", "Br 9.30 1.79 11.62", "Br 3.66 7.43 11.62", "Br 10.44 9.50 11.62", "Br 4.80 3.86 11.62"], "others": ["Al 8.50 5.71 11.59", "Al 11.24 5.57 11.59", "Al 2.86 0.07 11.59", "Al 5.60 11.21 11.59", "Al 9.99 7.53 10.16", "Al 4.35 1.89 10.16", "Al 4.11 9.39 10.16", "Al 9.75 3.76 10.16", "Al 7.26 1.39 10.03", "Al 1.62 7.03 10.03", "Al 1.20 9.89 10.03", "Al 6.84 4.25 10.03", "Al 1.35 4.17 9.88", "Al 6.99 9.81 9.88", "Al 1.47 1.47 9.87", "Al 7.11 7.11 9.87", "Al 2.83 5.65 8.01", "Al 8.47 0.01 8.01", "Al 8.51 5.64 8.01", "Al 2.87 11.28 8.01", "Al 11.27 11.27 8.01", "Al 5.59 0.00 8.01", "Al 11.23 5.64 8.01", "Al 5.63 5.63 8.01", "Al 2.88 2.86 7.97", "Al 8.52 8.50 7.97", "Al 11.22 2.78 7.97", "Al 5.58 8.43 7.97", "Al 5.63 2.83 7.95", "Al 11.28 8.47 7.95", "Al 8.47 2.81 7.95", "Al 2.83 8.45 7.95"]}, "run_times": ["r²SCAN+rVV10 relaxation of the starting surface in our DFT code, with other functionals' single points (80 atoms): 483 s on 16 vCPUs (AMD EPYC).", "r²SCAN+rVV10 relaxations of a gas in our DFT code, with other functionals' single points, 7 runs (1 to 4 atoms): 29 to 1,029 s each on 8 vCPUs (AMD EPYC, AMD EPYC 9755).", "relaxations with the treatment undone, on the learned potential PET-MAD-S (1.6): 36 s on 32 vCPUs (AMD EPYC 9755).", "r²SCAN+rVV10 relaxations of the surfaces that products leave behind, in our DFT code, with other functionals' single points, 2 runs (79 to 84 atoms): 446 to 1,152 s each on 32 vCPUs (Intel Xeon, Intel Xeon 6975P-C).", "basin hopping on the learned potentials PET-MAD-XS and PET-MAD-S (1.6), 2 runs (88 atoms): 1,205 to 1,549 s each on 16 vCPUs (AMD EPYC, Intel Xeon).", "random changes to structures, with no calculation: 8 s on 4 vCPUs (AMD EPYC).", "relaxations with a learned potential, and not DFT, 2 runs (88 atoms): 2 to 16 s each on one shared H100.", "r²SCAN+rVV10 relaxations of a coverage's candidates in our DFT code, with other functionals' single points, 2 runs (88 atoms): 317 to 1,828 s each on 32 vCPUs (AMD EPYC)."]}